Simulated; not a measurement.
{"formula": "Pd5Ag6", "space_group": "C2/m", "property": "electric field gradients and quadrupole couplings", "method": {"name": "r²SCAN", "program": "our DFT code", "known_error": "In our tests on 74 crystals, 83 quadrupole couplings of various elements lay typically 10% from the measured ones, and within 25% four times in five, though small ones can be far off."}, "notes": ["The gradients are for atoms at rest. Vzz is the tensor's principal value of largest size. A coupling is the size of eQVzz/h, for the isotope's tabulated quadrupole moment Q (Stone, IAEA, INDC(NDS)-0833, 2021). A site's number counts its element's sites in the structure's order."], "caution": "Some of these results are doubtful; see the notes after them.", "values": {"sites": {"Pd1": {"Vzz_1e21_V_per_m2": -2.23, "asymmetry": 0.21, "Vzz_axis": "at 86° to its shortest bond (to Pd)", "isotope": "105Pd", "quadrupole_coupling_size_MHz": 35.6, "highest_NQR_line_MHz": 10.6}, "Pd2": {"Vzz_1e21_V_per_m2": -0.8, "asymmetry": 0.26, "Vzz_axis": "at 29° to its shortest bond (to Ag)", "isotope": "105Pd", "quadrupole_coupling_size_MHz": 12.8, "highest_NQR_line_MHz": 3.79}, "Pd3": {"Vzz_1e21_V_per_m2": 1.15, "asymmetry": 0.73, "Vzz_axis": "along c", "isotope": "105Pd", "quadrupole_coupling_size_MHz": 18.3, "highest_NQR_line_MHz": 5.07}, "Ag1": {"Vzz_1e21_V_per_m2": -2.28, "asymmetry": 0.91}, "Ag2": {"Vzz_1e21_V_per_m2": -3.69, "asymmetry": 0.71}}}, "structure": {"cell": {"a": 8.127, "b": 10.441, "c": 4.718, "beta": 113.3}, "sites": [["Pd", "2a", 0, 0, 0], ["Pd", "4g", 0, 0.2698, 0], ["Pd", "4h", 0, 0.1308, 0.5], ["Ag", "4i", 0.3111, 0, 0.8607], ["Ag", "8j", 0.1892, 0.3571, 0.6399]], "relaxed_in": "r²SCAN", "starting_structure": "a calculated one from the Alexandria database"}, "ground_state": {"method": "r²SCAN", "program": "our DFT code", "energy_above_hull_meV_per_atom": 81, "magnetic_order": "none"}, "notes_on_the_results": {"notes": ["At Pd2, a coarser mesh of k-points changes the gradient by 14%.", "At Pd3, a coarser mesh of k-points changes the gradient by 12%.", "By Löwdin's projections, Pd1's d orbitals hold 9.45 electrons, and dxy + dx²−y² − (dxz + dyz)/2 − dz² is −0.13, with z along the axis of Vzz; Pd2's d orbitals hold 9.52 electrons, and dxy + dx²−y² − (dxz + dyz)/2 − dz² is −0.08, with z along the axis of Vzz; Pd3's d orbitals hold 9.47 electrons, and dxy + dx²−y² − (dxz + dyz)/2 − dz² is +0.07, with z along the axis of Vzz. These counts move charge from anions to cations, so they compare only between sites with like neighbours, and to about 0.03 electron. A positive imbalance makes Vzz more positive, but uneven p orbitals, which aren't counted, often outweigh it.", "The gradient at Pd1, Pd2 and Pd3 is what is left of large parts that cancel. In our repeats of gradients over 0.3 × 10²¹ V/m² that passed our other checks, our DFT code's and VASP's sizes differed by over a quarter at 3 of 36 sites of Pd and 12 of 55 of Pt.", "At Ag1 and Ag2, a coarser mesh of k-points may change the gradient by up to a quarter, or by 0.04 × 10²¹ V/m² where it is small.", "Where the asymmetry is near 1, Vzz's sign and axis say little."]}, "run_times": {"this_property": ["Our DFT code, r²SCAN single point with electric field gradients, 2 runs (11 atoms): 29 s (480 k-points) and 35 s (1,008 k-points) on 16 vCPUs (Intel Xeon).", "Our DFT code, r²SCAN single point (11 atoms, 480 k-points): 41 s on 16 vCPUs (Intel Xeon).", "Together these used 28 vCPU-minutes."]}}